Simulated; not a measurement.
{"formula": "Cu3Sn(PO4)4", "space_group": "Pm", "property": "band gap and magnetic moments under pressure", "method": {"name": "r²SCAN, from cells of slightly less and more volume with the shape and atoms relaxed, at 0 K", "program": "dft", "known_error": "In our tests of r²SCAN on nine mostly stiff crystals without moments, the gap's dE/d ln V was on average 1.0 eV from the measured one and its dE/dP 7 meV per GPa, though a soft crystal's error per GPa can be many times that, and those tests say nothing of a magnet's slopes."}, "notes": ["The slopes leave out spin–orbit coupling, which can change them.", "The remaining notes are on the crystal's structure and ground state.", "r²SCAN can choose the wrong magnetic order, or give one to a crystal that really has none."], "caution": "Some of these results are doubtful; see the notes after them.", "values": {"gap_slope_with_pressure_meV_per_GPa": 20.3, "gap_slope_with_log_volume_eV": -0.78, "least_direct_gap_slope_with_log_volume_eV": null, "log_moment_slope_with_log_volume": null, "hydrostatic_bulk_modulus_GPa": 38.3}, "structure": {"cell": {"a": 5.027, "b": 5.987, "c": 9.917, "beta": 92.35}, "sites": [["Cu", "1a", 0, 0, 0], ["Cu", "1a", 0.243, 0, 0.4977], ["Cu", "1b", 0.5023, 0.5, 0.8861], ["Sn", "1b", 0.8362, 0.5, 0.403], ["P", "1a", 0.4342, 0, 0.8051], ["P", "1a", 0.8019, 0, 0.2883], ["P", "1b", 0.2995, 0.5, 0.59], ["P", "1b", 0.961, 0.5, 0.0789], ["O", "1a", 0.0993, 0, 0.3221], ["O", "1a", 0.1347, 0, 0.8309], ["O", "1a", 0.4632, 0, 0.6527], ["O", "1a", 0.76, 0, 0.1345], ["O", "1b", 0.031, 0.5, 0.2321], ["O", "1b", 0.2631, 0.5, 0.7407], ["O", "1b", 0.5934, 0.5, 0.5608], ["O", "1b", 0.6564, 0.5, 0.0583], ["O", "2c", 0.0946, 0.299, 0.0132], ["O", "2c", 0.1354, 0.3084, 0.5175], ["O", "2c", 0.5842, 0.2, 0.8712], ["O", "2c", 0.6602, 0.2052, 0.3507]], "relaxed_in": "r²SCAN", "starting_structure": "a calculated one from the Materials Project"}, "ground_state": {"method": "r²SCAN", "program": "dft", "energy_above_hull_meV_per_atom": 80, "band_gap_eV": 0.32, "band_gap_with_spin_orbit_eV": 0.31, "magnetic_order": "antiferromagnetic"}, "notes_on_the_results": {"notes": ["With 1% less and more volume (steps of 0.01 in ln V), and the shape and atoms relaxed, in the same magnetic order, the pressure changes by +0.39 and −0.38 GPa, which is a bulk modulus of 38.3 GPa. Each 1% of volume changes a by 0.59%, b by 0.14% and c by 0.28%, and the angles too.", "The r²SCAN gap changes by +7 meV when squeezed and by −8 meV when stretched, so dE/d ln V is −0.78 eV and dE/dP is 20.3 meV per GPa.", "The least direct gap changes by −11 meV when squeezed and by 0 meV when stretched. Those make no single slope. The squeezed side alone gives a dE/d ln V of 1.09 eV and the stretched side 0.01, and neither counts as a result.", "The moments are too weak for a slope, at 0.042 μB per atom. From the squeezed cell to the stretched one, the integral of the spin density's size is 0.042, 0.042 and 0.042 μB per atom.", "A slope of under 1 eV in the volume is within the method's error, so even its sign is unsure.", "The remaining notes are on the crystal's structure and ground state.", "Without a U, the gap in r²SCAN of a compound with moments on an open d shell can be several times too narrow."]}, "run_times": {"this_property": ["r²SCAN relaxation in a fixed cell, 7 runs (48 atoms, 64 k-points, spin-polarised): from 81 s (1 step) to 4.9 min (7 steps) on 16 vCPUs (AMD EPYC), summing to 24 min.", "r²SCAN single point with band energies, 3 runs (48 atoms, 64 k-points, bands at 33 k-points, spin-polarised): 65 s to 1.8 min each on 16 vCPUs (AMD EPYC), summing to 4.3 min.", "Together these used 7.4 vCPU-hours."]}}